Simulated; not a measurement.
{"material": "amorphous Sb₂₈Ge₂₃P₁₄Te₃₅", "nominal_atomic_percent": {"Ge": 23.0, "P": 14.0, "Sb": 28.0, "Te": 35.0}, "how_its_cells_were_made": "A learned potential (a NEP) cooled 6 melts of about 100 atoms (starting temperature 1200 K) at 0.7 K/ps, under 0.3 GPa, and another, PET-MAD, annealed them. VASP, in r²SCAN+rVV10 without spin, then relaxed each glass's atoms and volume at 0 K. The melts were cooled under a load, which was chosen to bring six trial glasses near their measured densities. So fast a quench leaves more disorder than a real glass has, and the composition may really crystallise or unmix.", "cell": "Number 5 of 6. One cell's values scatter about the glass's.", "atoms_in_the_cell": {"Ge": 23, "P": 14, "Sb": 28, "Te": 35}, "structure": {"method": "A learned potential's quench, last relaxed in r²SCAN+rVV10 by our DFT code.", "cubic_cell_side_angstrom": 14.469, "positions_angstrom": {"Ge": [[12.56, 0.17, 1.1], [4.9, 11.54, 11.04], [7.5, 13.98, 11.0], [2.07, 10.21, 4.42], [12.68, 4.92, 10.2], [12.98, 1.63, 5.04], [5.95, 3.89, 4.87], [0.92, 11.48, 2.66], [1.93, 6.35, 3.53], [3.6, 9.36, 10.84], [1.12, 8.09, 5.18], [9.04, 1.33, 3.38], [13.05, 1.28, 8.88], [10.66, 1.93, 0.2], [3.26, 14.22, 12.51], [13.01, 10.95, 2.24], [4.53, 10.1, 4.46], [2.05, 0.58, 2.45], [1.09, 12.57, 9.81], [0.99, 13.1, 13.53], [11.54, 12.41, 9.36], [1.67, 6.74, 10.59], [11.02, 8.63, 14.25]], "P": [[13.23, 14.23, 3.41], [6.67, 5.7, 1.93], [0.8, 13.54, 3.74], [14.18, 0.31, 6.98], [10.42, 6.64, 13.18], [1.86, 11.5, 6.39], [13.78, 6.84, 10.84], [8.3, 7.01, 1.29], [11.1, 5.81, 0.69], [11.04, 7.69, 1.96], [14.02, 3.58, 8.75], [8.27, 6.63, 13.59], [2.8, 10.34, 8.02], [7.6, 4.13, 3.17]], "Sb": [[2.05, 5.79, 13.22], [6.14, 2.86, 9.43], [14.06, 12.25, 7.49], [5.43, 7.76, 3.55], [4.82, 6.1, 12.85], [3.31, 4.79, 5.36], [1.86, 7.9, 7.76], [1.7, 3.23, 11.95], [4.73, 0.94, 1.89], [7.72, 8.72, 12.09], [13.51, 8.35, 2.34], [3.33, 13.47, 5.52], [11.35, 7.22, 7.45], [13.28, 8.62, 9.09], [11.98, 12.25, 4.34], [5.03, 8.97, 13.3], [10.18, 1.94, 9.98], [2.05, 4.34, 9.3], [13.49, 5.62, 14.25], [5.2, 10.04, 7.07], [7.12, 9.3, 1.74], [9.18, 8.99, 8.15], [9.08, 9.88, 3.83], [6.25, 4.09, 14.42], [9.82, 5.13, 3.96], [7.82, 12.38, 4.78], [10.32, 3.81, 6.59], [2.09, 1.22, 6.88]], "Te": [[10.26, 5.7, 9.62], [5.41, 12.79, 13.32], [8.1, 7.92, 5.61], [10.5, 1.0, 6.07], [13.65, 8.59, 13.8], [2.63, 11.75, 0.77], [11.28, 2.87, 2.75], [13.59, 4.55, 6.52], [5.15, 5.79, 10.12], [1.51, 2.43, 4.3], [1.25, 10.63, 11.59], [9.83, 13.2, 2.62], [4.43, 6.92, 6.99], [11.4, 10.09, 10.72], [14.31, 5.03, 2.52], [3.56, 13.66, 9.85], [14.29, 0.08, 10.98], [7.89, 0.62, 8.48], [7.38, 4.34, 7.07], [8.05, 3.19, 11.46], [5.57, 12.1, 3.03], [12.17, 3.23, 12.15], [5.59, 12.86, 7.18], [4.36, 2.2, 12.24], [8.28, 0.82, 0.63], [0.54, 1.24, 0.38], [3.26, 7.67, 1.67], [7.31, 11.42, 10.07], [12.71, 12.21, 14.42], [10.03, 11.51, 7.21], [10.24, 13.91, 11.42], [3.94, 3.62, 1.57], [9.26, 10.51, 13.75], [5.69, 1.23, 4.56], [13.1, 8.83, 5.24]]}}, "density": {"method": "The volume that VASP's r²SCAN+rVV10 gave after the learned potential's quench.", "known_error": "It was about 4% under the measured density in 32 chalcogenide glasses and films.", "g_per_cm3": 5.47}, "thermal_conductivity": {"method": "Calculated by the harmonic theory of Allen and Feldman, in r²SCAN+rVV10 without spin, by our plane-wave PAW DFT code. That relaxed the cell's atoms again at its volume, to 0.003 eV/Å, and found its force constants by perturbation theory, at 300 eV and Γ. They were interpolated to 4×4×4 wavevectors. The long-ranged forces of the Born charges are left out in this cell, and the levels there are smeared by 0.05 eV. A mode's diffusivity sums its couplings to the others by the heat flux, and we gave that sum's delta function a Gaussian's standard deviation of 0.35 meV, which is four spacings of the lower half of the modes. The modes have Bose–Einstein statistics, and the structure is frozen at every temperature. Anharmonicity, the long free paths of sound waves, any electrons' heat and a film's interfaces are left out.", "known_error": "It usually reads low, and it failed its check on changes. For about 35 chalcogenide glasses and films at room temperature, it gave a median of about 0.75 of the measured value, and 0.6 to 1.15 for eight in ten. Most bulk selenides read about 0.7, as did Ge₂Sb₂Te₅, the best-measured film, while one laboratory's films and two Te-rich glasses mostly read high. It followed the changes among bulk Ge–Ga–Se glasses, but among like tellurides it did worse than assuming none. Other temperatures are unchecked, and many such glasses soften or crystallise below 600 K.", "at_300_k_w_per_m_k": 0.149, "along_x_y_and_z_at_300_k_w_per_m_k": [0.158, 0.152, 0.138], "by_temperature_w_per_m_k": {"100 K": 0.139, "150 K": 0.145, "200 K": 0.147, "250 K": 0.149, "300 K": 0.149, "400 K": 0.15, "500 K": 0.15, "600 K": 0.15}, "notes_on_the_results": {"cautions": ["Its response to a field was very uneven, or off by over 10% by the program's estimate, so it was run again without the field."]}}, "run_times": ["r²SCAN+rVV10 relaxation, perturbation theory with a field and Allen–Feldman sums in our DFT code (100 atoms): 1,125 s on 16 vCPUs (AMD EPYC).", "r²SCAN+rVV10 relaxation, perturbation theory and Allen–Feldman sums in our DFT code (100 atoms): 792 s on 16 vCPUs (AMD EPYC)."]}